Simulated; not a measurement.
{"formula": "RuSi", "space_group": "P2_13", "property": "point defect", "of": {"defect": "As on Si's site"}, "method": {"name": "HSE06 supercell at one k-point, with the atoms relaxed from where r²SCAN left them after a search in PBEsol, and corrected for its size, with r²SCAN's changes of energy in a larger supercell of 160 atoms", "program": "VASP 6.6.1, with our DFT code for the band gap and the permittivities, our DFT code for the step to the valence-band top and the gap's change on relaxing, and pydefect 0.10.1 for the correction", "known_error": "Twenty donors' levels were 0.13 eV from measured ones on average, but the eight deeper than 0.1 eV were 0.3 off and the worst 1.2; those tests had no larger supercell and no relaxation in the hybrid. Any check of this hybrid's levels against measurement, here or in the notes, used r²SCAN's step from the supercell's highest filled level to the valence-band top. None was repeated with the hybrid's own step, which is used here. That step is calculated in our DFT code, and is taken to be the same in VASP."}, "notes": ["Only the nearest neighbours are listed, so longer bonds may be left out.", "The remaining notes are on the crystal's structure and ground state.", "In an intermetallic compound, boride, carbide or silicide of a transition metal, the gap in r²SCAN can be too wide as well as too narrow."], "caution": "Some of these results are doubtful; see the notes after them.", "values": {"host_band_gap_eV": 0.74, "stable_charges": [1, 0], "transition_levels": [{"charges": "+1/0", "above_valence_band_eV": null, "below_conduction_band_eV": null}]}, "structure": {"cell": {"a": 4.705}, "sites": [["Ru", "4a", 0.1207, 0.1207, 0.1207], ["Si", "4a", 0.4125, 0.4125, 0.4125]], "relaxed_in": "r²SCAN", "starting_structure": "a calculated one from the Materials Project"}, "ground_state": {"method": "r²SCAN", "program": "our DFT code", "energy_above_hull_meV_per_atom": 0, "magnetic_order": "none"}, "notes_on_the_results": {"notes": ["Charges from +1 to −1 were calculated, in a supercell of 72 atoms whose images lie 10.5 Å apart. There, at one mean-value k-point, away from Γ, VASP relaxed nine defect structures with PBEsol, and then, with r²SCAN, the best at each charge that the defect held. A relaxation stops, often at its first step in the second functional, once it is predicted to gain under 4 meV more in the first or 8 meV in the second, and that gain is counted. One that runs out of steps may have up to 50 meV left. The size correction (after Kumagai and Oba) uses a static permittivity of 46, from our DFT code's perturbation theory with r²SCAN. That functional gives this crystal a direct gap of only 0.40 eV, so the permittivity is a rough one, from a coarse k-mesh that avoids the points of high symmetry.", "VASP then relaxed the perfect cell and two of the defect's structures in HSE06, on the same lattice. The perfect cell's atoms moved by up to 0.02 Å, which gained 0.06 eV, and the defect's structures were given the same moves beforehand. The valence-band top is the perfect cell's highest level, moved by HSE06's own step from its k-point to the true top, and the gap of 0.7 eV is HSE06's by our DFT code. The step from the perfect cell's highest filled level to the valence-band top is 0.15 eV, by two HSE06 runs in our DFT code: the relaxed perfect supercell at its one k-point, and the crystal's own cell on a k-mesh, with its atoms given that part of the supercell's moves which keeps the crystal's symmetry. Having only one k-point shifts that level, usually downwards through the exact exchange, and counting the step from it cancels that error.", "A carrier that is widely spread in r²SCAN isn't shown to be localised in the hybrid. In so small a cell its exchange with itself and the size correction then make its level too deep, so that isn't settled.", "With r²SCAN, VASP also relaxed the states that are stable or nearly so in a larger supercell, of 160 atoms whose images lie 14.1 Å apart, and corrected them likewise. That changed their energies by +0.01 eV at +1. HSE06 wasn't run in that cell, and its energies at those charges are given the same changes.", "As the Fermi level rises through the gap, the defect's charge goes from +1 to 0. (+1/0) isn't settled, and came out 0.50 eV above the valence-band top and 0.24 eV below the conduction-band bottom. No negative state was found to be stable in the gap.", "Counting from the valence-band top, the study from r²SCAN's energies, in the same gap, has (+1/0) not settled.", "At a charge of +1, it has 7 Ru at 2.38 to 2.72 Å, where Si had 7 Ru at 2.37 to 2.71 Å. At a charge of 0, with one unpaired electron, it has 7 Ru at 2.38 to 2.73 Å, where Si had 7 Ru at 2.37 to 2.71 Å.", "The defect's own relaxation in HSE06 gained 0.00 eV at +1 and 0.01 eV at 0.", "The following capture's numbers are only for information, and aren't settled, since its level isn't. At a charge of 0 the defect can capture a hole from the valence-band top, which frees 0.50 eV. The atoms then move, by 0.7 amu^½ Å in mass-weighted distance, and give 0.06 eV to phonons, so the emission peaks at 0.45 eV. Of that relaxation, 0.02 eV is the correction for the cell's size, mostly for the ions' polarisation beyond it. The motion and its forces are only those within the cell. They relax too little within the cell for the phonons' energy to be told from noise, but by a classical estimate the band is 0.13 eV wide at half its height at 300 K. As it came, that energy is 35 meV, for a Huang–Rhys factor of 1.6, which is only for information. The two states' parabolas cross 0.89 eV up, which is the classical barrier to capture without light. Any error in HSE06's gap passes into these energies."]}, "run_times": {"this_property": ["Our DFT code, r²SCAN single point (8 atoms, 5×5×5 k-mesh): 2 s on 4 vCPUs (AMD EPYC).", "Our DFT code, HSE06 single point with band energies, 3 runs (8 atoms, 128 k-points): from 31 s (bands at 3 k-points) to 77 s (bands at 10 k-points) on 16 vCPUs (AMD EPYC), summing to 3.0 min.", "Our DFT code, r²SCAN single point with band energies (8 atoms, 250 k-points, bands at 4 k-points): 3 s on 4 vCPUs (AMD EPYC).", "Our DFT code, r²SCAN DFPT permittivity and Born charges with their ground state (8 atoms, 5×5×5 k-mesh): 69 s on 4 vCPUs (AMD EPYC).", "Our DFT code, r²SCAN DFPT Γ-point phonons with their ground state (8 atoms, 5×5×5 k-mesh): 4.8 min on 4 vCPUs (AMD EPYC).", "pydefect, finite-size charge corrections, 12 runs: 2 to 3 s each on 4 vCPUs (AMD EPYC), summing to 27 s.", "Our DFT code, HSE06 single point of the perfect supercell for the step to the valence-band top (72 atoms, 1 k-point): 27 s on 16 vCPUs (Intel Xeon).", "Our DFT code, HSE06 single point with band edges, on the relaxed atoms, for the step to the valence-band top (8 atoms, 216 k-points): 13 s on 16 vCPUs (Intel Xeon).", "Our DFT code, HSE06 single point with band edges for the step to the valence-band top (8 atoms, 216 k-points): 58 s on 16 vCPUs (Intel Xeon).", "Its runs, timed or not, include those on the perfect crystal, and the semilocal search for the defect's structures."]}}